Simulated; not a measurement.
{"formula": "YB4", "space_group": "P4/mbm", "property": "a structure, formation energy and energy above competing phases from up to four learned potentials", "method": {"name": "a look by learned potentials, starting from the crystal as relaxed in r²SCAN", "program": "UPET 0.3.1; MACE 0.3.16; ASE 3.30", "run_in": "the learned potential PET-MAD", "as_run": ["Learned potentials relaxed the crystal again, with its symmetry kept, so the structure and all values here come from their relaxations and not from DFT's. They give no moments and no gap. This is PET-MAD's structure."], "in_general": "Up to four learned potentials, and not DFT, relax the crystal, its elements and its likeliest competing phases: PET-MAD 1.6 and PET-OMATPES, which learned r²SCAN, and PET-OMat and MACE-MPA-0, which learned PBE. The first that suits it gives the values. None has dispersion or tells magnetic orders apart. For nine in ten dense, nonmagnetic crystals, volume was within 1% of r²SCAN's, and energy above competing phases within 25 meV per atom. ASE relaxes each structure, and our own scripts compare their energies. A gas is taken as a solid, with a fixed correction to r²SCAN's gas in the potentials that learned that functional."}, "notes": ["potential | learned from | space group | volume (Å³ per atom) | formation energy (eV per atom) | height above the lowest mixture (meV per atom)", "Fixed settings of the potentials' relaxations of a crystal and its competing phases, unless a run says otherwise: BFGS moves the atoms and the cell together, in steps of up to 0.15 Å, until the forces are under 0.003 eV/Å or ten energies in a row lie within 0.04 meV per atom. It stops after 300 steps, or fewer in a cell of over 20 atoms, and has then settled only if its energy moved by under 2 meV per atom in the last fifth of those steps."], "values": {"volume_in_a_learned_potential_at_its_own_relaxed_structure_in_Å³_per_atom": 10.18, "formation_energy_in_a_learned_potential_at_its_own_relaxed_structures_in_eV_per_atom": -0.679, "energy_above_competing_phases_in_a_learned_potential_at_its_own_relaxed_structures_in_meV_per_atom": -121}, "structure": {"cell": {"a": 7.103, "c": 4.018}, "sites": [["Y", "4g", 0.1819, 0.6819, 0], ["B", "4e", 0, 0, 0.2032], ["B", "4h", 0.4127, 0.9127, 0.5], ["B", "8j", 0.0385, 0.1757, 0.5]], "relaxed_in": "r²SCAN", "starting_structure": "a calculated one from the Materials Project"}, "notes_on_the_results": {"notes": ["Learned potentials relaxed the crystal again, with its symmetry kept, so the structure and all values here come from their relaxations and not from DFT's. They give no moments and no gap. This is PET-MAD's structure.", "Relaxed YB₄: space group P4/mbm, 20 atoms in the primitive cell, 10.18 Å³ per atom, 4.31 g/cm³", "{\"group\": \"P4/mbm\", \"cell\": {\"a\": 7.124, \"c\": 4.014}, \"sites\": [[\"Y\", \"4g\", 0.181, 0.681, 0], [\"B\", \"4e\", 0, 0, 0.202], [\"B\", \"4h\", 0.412, 0.912, 0.5], [\"B\", \"8j\", 0.038, 0.175, 0.5]]}", "Neighbours: Y has 18 B at 2.74 to 3.07 Å and 5 Y (1 at 3.65 and 4 at 3.69 Å). B1 has 5 B (1 at 1.62 and 4 at 1.75 Å) and 4 Y at 2.74 Å. B2 has 3 B (2 at 1.73 and 1 at 1.77 Å) and 6 Y (4 at 2.85 and 2 at 3.07 Å). B3 has 5 B (1 at 1.73, 2 at 1.75 and 2 at 1.80 Å) and 4 Y (2 at 2.74 and 2 at 2.83 Å).", "PET-MAD | r²SCAN | P4/mbm | 10.18 | −0.679 | −121", "PET-OMATPES | r²SCAN | P4/mbm | 10.16 | −0.666 | −113", "PET-OMat | PBE | P4/mbm | 10.14 | −0.586 | −103", "MACE-MPA-0 | PBE | P4/mbm | 10.21 | −0.601 | −103", "Each potential's energies are on its own scale. It relaxed the elements too, and the listed phases that were likeliest to compete: 3 compounds of other formulas. In PET-MAD the energy above these competing phases is −121 meV per atom, which is the height above the mixture.", "In each potential, the lowest mixture is 60% YB₆ (from the Materials Project, space group Pm-3m) and 40% Y₂B₅ (structure by analogy, space group P2_1/c), by atoms.", "Relaxing the crystal took 10 steps in PET-MAD, 11 steps in PET-OMATPES (from PET-MAD's result), 8 steps in PET-OMat and 11 steps in MACE-MPA-0."]}, "run_times": {"this_calculation": ["The learned potentials MACE-MPA-0, PET-MAD, PET-OMat and PET-OMATPES, relaxation in each, 8 runs: from 19 s (7 atoms) to 40 s (20 atoms) on 4 vCPUs, summing to 3.7 min."]}}